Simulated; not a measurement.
{"formula": "La5ScMg2", "space_group": "I4/mmm", "property": "Bader charges", "method": {"name": "r²SCAN, with Bader's analysis of the density", "program": "our DFT code", "known_error": "In our tests on over 100 crystals, our DFT code's and VASP's mean charges of an element differed by 0.01 e in the median, and by about 0.3 e at most, in perchlorates, where our DFT code's match a calculation with all the electrons."}, "notes": ["Sites are numbered by element in the order of the structure's list, and are given only where an element's atoms differ by 0.05 e or more.", "A Bader charge is not an oxidation state: in a salt it's usually smaller, and in an alloy it also counts how the atoms share the space.", "Our own script averages the atoms' charges, and gives any maximum of the density on a bond between two like atoms of a non-metal or metalloid to those atoms.", "Electrons between the atoms, as in an electride, count as an atom's unless the density has a maximum there."], "caution": "The crystal's structure or ground state is in some doubt; see the notes after the results.", "values": {"mean_charges_e": {"La": 0.27, "Sc": -0.36, "Mg": -0.5}, "charges_of_unlike_sites_e": {"La1": -0.15, "La2": 0.38}, "mean_basin_volumes_Å3": {"La": 34.2, "Sc": 32.2, "Mg": 29.5}}, "structure": {"cell": {"a": 8.191, "c": 7.817}, "sites": [["La", "2a", 0, 0, 0], ["La", "8f", 0.25, 0.25, 0.25], ["Sc", "2b", 0, 0, 0.5], ["Mg", "4c", 0, 0.5, 0]], "relaxed_in": "r²SCAN", "starting_structure": "a calculated one from the Alexandria database"}, "ground_state": {"method": "r²SCAN", "program": "our DFT code", "energy_above_hull_meV_per_atom": 94, "magnetic_order": "antiferromagnetic", "kind_of_order_is_decided_in_this_method": false}, "notes_on_the_results": {"notes": ["The remaining notes are on the crystal's structure and ground state.", "The magnetic order is undecided, since the lowest states are too close to rank with confidence. Only some starts reach its moments, and DFT often gives such a metal moments that the real one lacks, so this one's may not be real."]}, "run_times": {"this_property": ["Our DFT code, r²SCAN single point with Bader charges (16 atoms, 180 k-points, spin-polarised): 2.0 min on 16 vCPUs (AMD EPYC)."]}}